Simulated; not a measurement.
{"formula": "Ru7IrO16", "space_group": "Immm", "property": "electric field gradients and quadrupole couplings", "method": {"name": "r²SCAN", "program": "dft", "known_error": "These runs use the DFT code's usual PAW data, as the ground state did."}, "notes": ["The gradients are for atoms at rest. Vzz is the tensor's principal value of largest size. A coupling is the size of eQVzz/h, for the isotope's tabulated quadrupole moment Q (Stone, IAEA, INDC(NDS)-0833, 2021). A site's number counts its element's sites in the structure's order.", "Spin–orbit coupling is left out, which can move the gradients at and beside Ir. In our tests it moved some heavy elements' by next to nothing, and Bi's in Bi₂Se₃ by over half.", "The gradients are those of the magnetic state, whose order, uneven filling of the orbitals or slight distortion can give a site a gradient or an asymmetry that the structure's symmetry forbids. Where it makes a site's atoms differ, the largest is given. An NQR line leaves out the hyperfine field of that order, which would split it.", "The remaining notes are on the crystal's structure and ground state.", "Without a U, r²SCAN can turn an insulating oxide or halide with moments into a metal.", "The magnetic orders were compared without spin–orbit coupling, which is strong on Ru, and can change which is lowest.", "r²SCAN can give a metal moments that are too large, or that the real one lacks, and can choose the wrong order."], "caution": "Some of these results are doubtful; see the notes after them.", "structure": {"cell": {"a": 6.351, "b": 6.353, "c": 12.48}, "sites": [["Ru", "2a", 0, 0, 0], ["Ru", "4i", 0, 0, 0.2495], ["Ru", "4j", 0.5, 0, 0.1246], ["Ru", "4j", 0.5, 0, 0.3746], ["Ir", "2c", 0.5, 0.5, 0], ["O", "4e", 0.3042, 0, 0], ["O", "4f", 0.1944, 0.5, 0], ["O", "8l", 0, 0.1956, 0.1251], ["O", "8l", 0, 0.1943, 0.3746], ["O", "8m", 0.3055, 0, 0.2497]], "relaxed_in": "r²SCAN", "starting_structure": "an ordered model of a disordered alloy, made by putting other elements into a structure from the Materials Project or the Crystallography Open Database and relaxing it with the learned potential PET-OMat"}, "values": {"sites": {"Ru1": {"Vzz_1e21_V_per_m2": 10.1, "asymmetry": 0.78, "isotope": "101Ru", "quadrupole_coupling_size_MHz": 112, "highest_NQR_line_MHz": 30.8}, "Ru2": {"Vzz_1e21_V_per_m2": 10.5, "asymmetry": 0.82, "isotope": "101Ru", "quadrupole_coupling_size_MHz": 116, "highest_NQR_line_MHz": 31.7}, "Ru3": {"Vzz_1e21_V_per_m2": 10.7, "asymmetry": 0.84, "isotope": "101Ru", "quadrupole_coupling_size_MHz": 119, "highest_NQR_line_MHz": 32.4}, "Ru4": {"Vzz_1e21_V_per_m2": 9.74, "asymmetry": 0.9, "isotope": "101Ru", "quadrupole_coupling_size_MHz": 108, "highest_NQR_line_MHz": 29.1}, "Ir": {"Vzz_1e21_V_per_m2": -20.2, "asymmetry": 0.86, "Vzz_axis": "along c", "isotope": "191Ir", "quadrupole_coupling_size_MHz": 398, "highest_NQR_line_MHz": 222}, "O1": {"Vzz_1e21_V_per_m2": -3.94, "asymmetry": 0.36, "isotope": "17O", "quadrupole_coupling_size_MHz": 2.44, "highest_NQR_line_MHz": 0.715}, "O2": {"Vzz_1e21_V_per_m2": 4.35, "asymmetry": 0.9, "isotope": "17O", "quadrupole_coupling_size_MHz": 2.7, "highest_NQR_line_MHz": 0.724}, "O3": {"Vzz_1e21_V_per_m2": -4.17, "asymmetry": 0.34, "isotope": "17O", "quadrupole_coupling_size_MHz": 2.58, "highest_NQR_line_MHz": 0.758}, "O4": {"Vzz_1e21_V_per_m2": -5.43, "asymmetry": 0.56, "isotope": "17O", "quadrupole_coupling_size_MHz": 3.36, "highest_NQR_line_MHz": 0.956}, "O5": {"Vzz_1e21_V_per_m2": -3.98, "asymmetry": 0.43, "isotope": "17O", "quadrupole_coupling_size_MHz": 2.46, "highest_NQR_line_MHz": 0.714}}}, "ground_state": {"method": "r²SCAN", "program": "dft", "energy_above_hull_meV_per_atom": 0, "magnetic_order": "ferrimagnetic"}, "notes_on_the_results": {"notes": ["By Löwdin's projections in the DFT code, Ir's d orbitals hold 6.98 electrons, and dxy + dx²−y² − (dxz + dyz)/2 − dz² is −0.13, with z along the axis of Vzz. These counts move charge from anions to cations, so they compare only between sites with like neighbours, and to about 0.03 electron. A positive imbalance makes Vzz more positive, but uneven p orbitals, which aren't counted, often outweigh it.", "The gradient at Ir is less sure than the known error says.", "At Ru1, Ru2, Ru3, Ru4, O1, O2, O3, O4 and O5, a coarser mesh of k-points may change the gradient by up to a quarter, or by 0.04 × 10²¹ V/m² where it is small.", "The gradient at Ir or Ru depends on how its open d shell is filled, which spin–orbit coupling, left out here, can change. In our tests on four salts of Fe with nearly degenerate d orbitals, the splittings were mostly 1.6 to 3 times too large.", "Where the asymmetry is near 1, Vzz's sign and axis say little."]}, "run_times": {"this_property": ["r²SCAN single point with electric field gradients (24 atoms, 720 k-points, spin-polarised): 74 s on 16 vCPUs (Intel Xeon).", "r²SCAN single point with electric field gradients on a coarser k-mesh as a check (24 atoms, 360 k-points, spin-polarised): 2.7 min on 16 vCPUs (Intel Xeon).", "r²SCAN single point (24 atoms, 360 k-points, spin-polarised): 1.8 min on 16 vCPUs (Intel Xeon).", "Together these used 92 vCPU-minutes."]}}